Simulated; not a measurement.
{"formula": "Y2BiO2", "space_group": "I4/mmm", "property": "core-level binding energy in X-ray photoemission", "of": {"line": "O 1s"}, "method": {"name": "HSE06 without the valence electrons' spin–orbit coupling, with a core electron lifted to the Fermi level on one atom in a supercell of 45 atoms, and the valence electrons relaxed (ΔSCF)", "program": "dft", "known_error": "In our tests without moments, this calculation in HSE06 missed 25 measured lines of B to Ti by 0.45 eV on average, mostly on the low side."}, "notes": ["The energies are the calculation's own, with no measured line to set their scale. In the supercell, the DFT code's search for a lower state of the electrons was off. Satellites, vibrations and surfaces are left out."], "structure": {"cell": {"a": 3.869, "c": 13.491}, "sites": [["Y", "4e", 0, 0, 0.3314], ["Bi", "2a", 0, 0, 0], ["O", "4d", 0, 0.5, 0.25]], "relaxed_in": "r²SCAN", "starting_structure": "a calculated one from the Materials Project"}, "values": {"binding_energy_from_the_fermi_level_eV": 529.3, "counted_from": "the Fermi level"}, "ground_state": {"method": "r²SCAN", "program": "dft", "energy_above_hull_meV_per_atom": 0, "magnetic_order": "none"}, "notes_on_the_results": {"notes": ["The same calculation in plain r²SCAN gives 530.03 eV. Part of that difference is the core's own, and alike in all of the element's crystals.", "The energies include −0.12 eV, by which a finer search of the k-points moves their zero in the ground state's own functional."]}, "run_times": {"this_property": ["HSE06 single point (5 atoms, 243 k-points): 30 s on 16 vCPUs (AMD EPYC).", "HSE06 ΔSCF core-level binding energy from a ground state and a spin-polarised core-hole run (45 atoms, 3×3×3 k-mesh): 17 min on 32 vCPUs (AMD EPYC).", "r²SCAN single point (5 atoms, 243 k-points): 5 s on 4 vCPUs (AMD EPYC).", "r²SCAN ΔSCF core-level binding energy from a ground state and a spin-polarised core-hole run (45 atoms, 3×3×3 k-mesh): 82 s on 16 vCPUs (AMD EPYC).", "Together these used 9.7 vCPU-hours."]}}